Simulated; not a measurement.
{"formula": "RbHg2F5", "space_group": "Cmcm", "property": "band gap", "method": {"name": "HSE06, without phonons or spin–orbit coupling, but for the values that name the coupling", "program": "dft", "known_error": "In our tests on 150 semiconductors to which it gave 1 to 4 eV, HSE06 missed the measured gap by 0.3 eV on average, and was up to about 1 eV too narrow in ionic ones."}, "notes": ["HSE06's band edges were sought on its k-mesh, at points where the ground state's bands lie at or near their edges, and where its own levels pointed to a narrower gap. So a place that symmetry doesn't fix is usually taken from those bands, and is only rough.", "The change that spin–orbit coupling makes to the gap is from HSE06 made self-consistent with it.", "In our tests on 16 gaps under 4 eV, HSE06 with the coupling was 0.2 eV narrower than measured on average, and it can be 1 eV narrower in an ionic crystal.", "Coordinates of k are in the reciprocal axes of the conventional cell."], "values": {"band_gap_eV": 3.07, "gap_type": "indirect", "valence_top_at": "near k = (0.38, 1, 0)", "conduction_bottom_at": "Γ", "least_direct_gap_eV": 3.2, "least_direct_gap_at": "Γ", "band_gap_with_spin_orbit_eV": 2.97, "least_direct_gap_with_spin_orbit_eV": 3.1}, "structure": {"cell": {"a": 4.558, "b": 12.034, "c": 11.187}, "sites": [["Rb", "4c", 0, 0.0819, 0.25], ["Hg", "8f", 0, 0.3598, 0.055], ["F", "4c", 0, 0.3123, 0.25], ["F", "8f", 0, 0.1748, 0.5007], ["F", "8f", 0, 0.4599, 0.6164]], "relaxed_in": "r²SCAN", "starting_structure": "a calculated one from the Alexandria database"}, "ground_state": {"method": "r²SCAN", "program": "dft", "energy_above_hull_meV_per_atom": 37, "band_gap_eV": 1.83, "band_gap_with_spin_orbit_eV": 1.72, "magnetic_order": "none"}, "run_times": {"this_property": ["HSE06 single point with band energies, 2 runs (16 atoms): 11 s (30 k-points, bands at 5 k-points) and 11 s (12 k-points, bands at 1 k-point) on 16 vCPUs.", "HSE06+SOC single point with band energies (16 atoms, 12 k-points, bands at 1 k-point): 55 s on 16 vCPUs (Intel Xeon).", "Together these used 21 vCPU-minutes."]}}